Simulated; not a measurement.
{"formula": "NaZnPO4", "space_group": "P2_1/c", "property": "point defect", "of": {"defect": "Mn on Zn's site"}, "method": {"name": "HSE06 supercell at one k-point, with the atoms held where r²SCAN left them after a search in PBEsol, and corrected for its size", "program": "VASP 6.6.1, with our DFT code for the band gap and the permittivities, and pydefect 0.10.1 for the correction", "known_error": "Twelve levels of V to Ni in five semiconductors, none an oxide or halide, lay 0.2 eV too near the valence band on average and up to 0.75."}, "notes": ["Charges from +3 to −1 were calculated, in a supercell of 112 atoms whose images lie 12.4 Å apart. There, at one mean-value k-point, away from Γ, VASP relaxed 30 defect structures with PBEsol, and then, with r²SCAN, the best at each charge that the defect held. A relaxation stops, often at its first step in the second functional, once it is predicted to gain under 4 meV more in the first or 8 meV in the second, and that gain is counted. One that runs out of steps may have up to 50 meV left. The size correction (after Kumagai and Oba) uses a static permittivity of 4.7 to 5.8 by axis.", "VASP then ran HSE06 on four of the defect's structures and on the perfect cell, with the atoms held. Those are the states that were stable in r²SCAN or might become so, with any other spin that lay lowest in PBEsol but that neither of the two could hold, and the hybrid hasn't tested any other charge. The valence-band top is the perfect cell's highest level, moved by r²SCAN's step from its k-point to the true top, and the gap of 5.9 eV is HSE06's by our DFT code.", "Only the nearest neighbours are listed, so longer bonds may be left out.", "The remaining notes are on the crystal's structure and ground state.", "The gap in r²SCAN is typically 20 to 30% too narrow, by our tests."], "caution": "Some of these results are doubtful; see the notes after them.", "structure": {"cell": {"a": 5.201, "b": 9.957, "c": 8.991, "beta": 124.95}, "sites": [["Na", "4e", 0.2007, 0.1164, 0.4841], ["Zn", "4e", 0.3019, 0.6699, 0.5068], ["P", "4e", 0.4202, 0.0983, 0.2195], ["O", "4e", 0.1126, 0.1265, 0.202], ["O", "4e", 0.3055, 0.6441, 0.087], ["O", "4e", 0.4164, 0.1745, 0.0701], ["O", "4e", 0.4724, 0.553, 0.714]], "relaxed_in": "r²SCAN", "starting_structure": "a calculated one from the Materials Project"}, "values": {"host_band_gap_eV": 5.87, "stable_charges": [1, 0], "transition_levels": [{"charges": "+1/0", "above_valence_band_eV": 1.27, "below_conduction_band_eV": 4.6}]}, "ground_state": {"method": "r²SCAN", "program": "our DFT code", "energy_above_hull_meV_per_atom": 0, "magnetic_order": "none"}, "notes_on_the_results": {"notes": ["As the Fermi level rises through the gap, the defect's charge goes from +1 to 0. (+1/0) lies 1.27 eV above the valence-band top and 4.60 eV below the conduction-band bottom. No negative state was found to be stable in the gap.", "Counting from the valence-band top, the study from r²SCAN's energies, in the same gap, has (+2/+1) at 0.20 eV; (+1/0) at 1.69 eV.", "At a charge of +1, with four unpaired electrons and 97% of the atoms' spin on one Mn, it has 4 O at 1.87 to 1.91 Å, where Zn had 4 O at 1.93 to 1.98 Å. At a charge of 0, with five unpaired electrons and 97% of the atoms' spin on one Mn, it has 4 O at 2.01 to 2.07 Å, where Zn had 4 O at 1.93 to 1.98 Å.", "In HSE06 some of the charge is in a band at a charge of −1, so that state is left out.", "At a charge of −1 at least one starting structure didn't settle, or rearranged the whole cell, and is left out. Where Mn has a partly filled d or f shell, its levels are less sure, since its structures and spins come from semilocal functionals, and a hybrid too can misplace such a shell.", "HSE06 often makes so wide a gap too narrow, by a few tenths of an eV or, in the widest, by over 2 eV, so levels may lie further from one edge or both than is given, and one just inside the true gap may be missed.", "Another form of this crystal is 1 meV per atom lower, so this one may be unstable to a distortion that this supercell can't hold."]}, "run_times": {"this_property": ["Our DFT code, r²SCAN single point (28 atoms, 24 k-points): 13 s on 4 vCPUs (AMD EPYC).", "Our DFT code, HSE06 single point with band energies (28 atoms, 12 k-points, bands at 2 k-points): 97 s on 16 vCPUs (AMD EPYC).", "Our DFT code, r²SCAN single point with band energies (28 atoms, 72 k-points, bands at 4 k-points): 10 s on 16 vCPUs (AMD EPYC).", "Our DFT code, r²SCAN DFPT Γ-point phonons, permittivity and Born charges with their ground state (28 atoms, 24 k-points, further k-points of its own for the field's response): 45 s on 16 vCPUs (AMD EPYC).", "pydefect, finite-size charge corrections, 33 runs: 2 to 3 s each on 4 vCPUs, summing to 79 s.", "Its runs, timed or not, include those on the perfect crystal, and the semilocal search for the defect's structures."]}}